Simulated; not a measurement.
{"material": "amorphous Hf₁O₁.₇₁N₀.₁₉ on monolayer MoSe₂", "family": "amorphous insulators on monolayer channels", "design": {"channel": "MoSe2", "host": "Hf", "guest": null, "share": 0.3, "nitrogen": 0.1}, "what": "one periodic stack of amorphous Hf₁O₁.₇₁N₀.₁₉ and monolayer MoSe₂, with two interfaces", "formula": "Hf41Mo12H8N8O74Se24", "method": "A stack is periodic, with one perfect trigonal prismatic sheet of 12 formula units between the two faces of a film of the insulator. The film was melted and quenched alone by the learned potential PET-MAD, with every mass set to 25 u, and four hydrogens on each face, which extra anions balance (two H₂O in an oxide). Restraints kept it within 21 Å, the anions apart, and each hydrogen on an anion near its face. That potential, with D3's dispersion, laid the sheet on the film and set the stack's height. Then r²SCAN+rVV10 relaxed its atoms for up to about eight steps at Γ, and r²SCAN at one other k-point lined up the sheet and the film's middle by the potentials at their atoms. The insulator's edges are medians over 6 cells of the glass alone, which PET-MAD quenched and r²SCAN relaxed. They are from PBE0 with 1/ε∞ of exact exchange, in one snapshot of PET-MAD's zero-point and 300 K vibrations. The sheet is cut from the 2H crystal, as r²SCAN+rVV10 relaxes that. Its edges are the free sheet's in HSE06, each moved as spin–orbit coupling moves r²SCAN's. The code is our DFT code, but for the crystal, the spin–orbit shifts and the glass's ε∞, which are VASP's.", "check_against_measurements": {"summary": "This method failed its check, against 20 barriers for holes by photoemission on MoS₂ and WS₂ of one or more layers. A change of insulator was 1.31 eV off (root mean square), where 0.5 was allowed and predicting no change gives 1.28. The values were 1.0 eV off, and the worst, one each of TiO₂ and ZnO, 2.5 eV. Three changes of channel on silica were 0.95 eV off, against 0.57. Six conduction edges by internal photoemission were from 0.4 eV too low to 1.4 eV too high. These figures are from before hydrogen was tethered to the anions in the melt. The channel's gap, which the barrier for electrons subtracts, is unchecked, as are the density, the permittivity and the bonds.", "properties": {}}, "caveats": ["The barriers rest on the dipoles of the film's faces, which the potential and the assumed amount of hydrogen set, and the standard errors leave that out. The potential feels no long-range field, and nothing keeps a film unpolarised. So a stack's barriers are for the film's middle, between faces whose own can differ by 2 eV. An insulator that is grown on a sheet may meet it quite differently, and its screening of the sheet's gap isn't included.", "A stack has a gap if r²SCAN gives it over 0.3 eV at its one k-point. The others are averaged in, and the mean is unsound if they are the majority.", "By our own rule, a cell is partly crystallised if its cations' strongest Bragg peak is over half a perfect crystal's. Glassy ones have 0.15 to 0.4 of it, and some lie between.", "The hybrid's gaps of these glasses can miss those of real films by about 2 eV either way. Silica's is 9.9 eV against a measured 8.9 (Afanas'ev and Stesmans, 2000).", "The quick quench leaves defects in some films, such as molecules of water, or silicon with under four anions."], "this_stack": {"electron_barrier_ev": 1.668, "hole_barrier_ev": 1.829, "r2scan_gap_at_one_k_point_ev": 1.99}, "mean_of_all_stacks": {"electron_barrier_ev": 1.956, "hole_barrier_ev": 1.54, "percent_with_a_gap": 100.0}, "partly_crystallised": false, "strongest_bragg_peak_of_the_cations": 0.339, "closest_pair_across_without_hydrogen": {"atoms": "Se–O", "angstrom": 2.9}, "hydrogens_on_no_anion": 0, "oxygens_with_two_or_more_hydrogens": 0, "quench_ps": 14.4, "structure_from_learned_potential": {"lattice_angstrom": [[11.46, 0.0, 0.0], [-5.73, 9.924, 0.0], [0.0, 0.0, 23.355]], "sites_fractional": [["Mo", 0.1556, 0.6426, 0.0693], ["Se", 0.8227, 0.3097, 0.9997], ["Se", 0.8247, 0.3122, 0.1415], ["Mo", 0.3235, 0.978, 0.0709], ["Se", 0.9889, 0.6435, 0.999], ["Se", 0.9889, 0.6429, 0.1395], ["Mo", 0.1569, 0.1447, 0.0704], ["Se", 0.8232, 0.8113, 0.9997], ["Se", 0.8253, 0.8117, 0.1417], ["Mo", 0.3235, 0.4786, 0.0706], ["Se", 0.99, 0.1444, 0.9998], ["Se", 0.991, 0.1455, 0.1414], ["Mo", 0.4926, 0.8118, 0.0715], ["Se", 0.1573, 0.4775, 0.9986], ["Se", 0.1565, 0.4785, 0.1413], ["Mo", 0.4904, 0.3115, 0.0714], ["Se", 0.1578, 0.9778, 0.9993], ["Se", 0.1555, 0.9776, 0.1409], ["Mo", 0.6581, 0.6449, 0.0713], ["Se", 0.3244, 0.3119, 0.9998], ["Se", 0.3227, 0.3119, 0.1414], ["Mo", 0.8239, 0.978, 0.0711], ["Se", 0.4916, 0.6455, 0.0002], ["Se", 0.4905, 0.6439, 0.1421], ["Mo", 0.6574, 0.1447, 0.0717], ["Se", 0.3276, 0.8128, 0.0012], ["Se", 0.3201, 0.8077, 0.1396], ["Mo", 0.8222, 0.4764, 0.07], ["Se", 0.491, 0.1451, 0.0003], ["Se", 0.4888, 0.1436, 0.1421], ["Mo", 0.9898, 0.8108, 0.07], ["Se", 0.6556, 0.4777, 0.9999], ["Se", 0.6576, 0.4779, 0.1419], ["Mo", 0.9903, 0.3117, 0.0704], ["Se", 0.6575, 0.9787, 0.0005], ["Se", 0.6582, 0.9787, 0.1425], ["Hf", 0.5675, 0.1592, 0.4158], ["Hf", 0.5133, 0.7688, 0.742], ["O", 0.2663, 0.9311, 0.34], ["Hf", 0.8299, 0.6762, 0.6645], ["O", 0.6223, 0.2779, 0.2728], ["O", 0.1039, 0.7877, 0.2482], ["O", 0.9243, 0.2203, 0.4881], ["O", 0.8987, 0.0599, 0.3877], ["Hf", 0.183, 0.6443, 0.6956], ["Hf", 0.2588, 0.5381, 0.5483], ["O", 0.5521, 0.4469, 0.4777], ["Hf", 0.6569, 0.5045, 0.7798], ["O", 0.534, 0.0343, 0.3492], ["O", 0.3253, 0.5939, 0.7073], ["N", 0.8583, 0.7486, 0.4384], ["Hf", 0.0376, 0.3175, 0.7773], ["O", 0.6465, 0.4542, 0.6975], ["Hf", 0.4524, 0.1919, 0.5398], ["O", 0.5254, 0.928, 0.6871], ["O", 0.2594, 0.0382, 0.6958], ["Hf", 0.9489, 0.8238, 0.513], ["Hf", 0.0323, 0.2331, 0.4192], ["Hf", 0.0316, 0.8043, 0.7772], ["Hf", 0.8477, 0.0011, 0.7441], ["O", 0.0954, 0.6638, 0.7718], ["O", 0.6278, 0.245, 0.4977], ["O", 0.0029, 0.186, 0.7004], ["Hf", 0.2203, 0.04, 0.4013], ["O", 0.2249, 0.3712, 0.2758], ["O", 0.8244, 0.6819, 0.7539], ["Hf", 0.6988, 0.4516, 0.3148], ["O", 0.1455, 0.3521, 0.5975], ["O", 0.9087, 0.5706, 0.3688], ["O", 0.2027, 0.7556, 0.8905], ["O", 0.854, 0.6289, 0.2746], ["O", 0.7186, 0.3788, 0.802], ["O", 0.4246, 0.194, 0.3638], ["Hf", 0.2331, 0.5085, 0.3272], ["O", 0.9194, 0.8355, 0.6065], ["O", 0.6281, 0.7897, 0.4041], ["Hf", 0.55, 0.6366, 0.3429], ["O", 0.6599, 0.6416, 0.6232], ["O", 0.8952, 0.4804, 0.4753], ["O", 0.0365, 0.7752, 0.6867], ["O", 0.2367, 0.9485, 0.7971], ["O", 0.5302, 0.3522, 0.5995], ["O", 0.1755, 0.2584, 0.7837], ["N", 0.2119, 0.2166, 0.4003], ["O", 0.4153, 0.5248, 0.5914], ["Hf", 0.3958, 0.9907, 0.7348], ["Hf", 0.5527, 0.8368, 0.4803], ["Hf", 0.0471, 0.5497, 0.4176], ["Hf", 0.347, 0.4658, 0.7837], ["O", 0.7962, 0.265, 0.691], ["O", 0.1088, 0.5482, 0.6113], ["O", 0.7407, 0.787, 0.3033], ["O", 0.6409, 0.0422, 0.4565], ["O", 0.4204, 0.6978, 0.3102], ["O", 0.5258, 0.0535, 0.7994], ["Hf", 0.9596, 0.5551, 0.5563], ["O", 0.1357, 0.952, 0.4766], ["O", 0.5482, 0.1863, 0.7076], ["O", 0.4351, 0.6021, 0.492], ["Hf", 0.3384, 0.3098, 0.3142], ["N", 0.6383, 0.9578, 0.5603], ["O", 0.3842, 0.0597, 0.4592], ["Hf", 0.2406, 0.8337, 0.4935], ["Hf", 0.7988, 0.9356, 0.5896], ["Hf", 0.6802, 0.3195, 0.6442], ["N", 0.3719, 0.4847, 0.3758], ["N", 0.0806, 0.7641, 0.5539], ["O", 0.3296, 0.9961, 0.5687], ["Hf", 0.1699, 0.152, 0.7093], ["Hf", 0.2447, 0.6675, 0.8287], ["Hf", 0.4488, 0.1122, 0.2863], ["O", 0.5392, 0.5957, 0.7316], ["O", 0.0086, 0.9745, 0.7525], ["O", 0.4868, 0.4407, 0.8221], ["N", 0.0689, 0.402, 0.379], ["O", 0.8522, 0.5293, 0.6335], ["Hf", 0.7487, 0.1599, 0.5283], ["O", 0.2784, 0.8325, 0.6533], ["O", 0.6892, 0.3515, 0.3896], ["Hf", 0.6887, 0.2079, 0.7694], ["O", 0.577, 0.1443, 0.5961], ["O", 0.1804, 0.6605, 0.3357], ["O", 0.7658, 0.9041, 0.6738], ["N", 0.432, 0.6707, 0.8214], ["O", 0.3176, 0.1649, 0.2618], ["O", 0.1287, 0.7564, 0.4223], ["Hf", 0.0558, 0.7556, 0.3297], ["O", 0.6663, 0.5645, 0.3747], ["O", 0.0345, 0.9145, 0.3552], ["O", 0.1377, 0.0947, 0.6205], ["O", 0.3745, 0.7795, 0.5451], ["O", 0.7925, 0.5997, 0.5316], ["O", 0.1915, 0.3725, 0.4911], ["Hf", 0.4702, 0.9359, 0.6056], ["Hf", 0.4874, 0.473, 0.6588], ["N", 0.171, 0.4694, 0.8249], ["O", 0.8942, 0.1394, 0.595], ["Hf", 0.7614, 0.538, 0.4433], ["O", 0.9729, 0.7788, 0.8574], ["O", 0.4054, 0.9206, 0.2565], ["Hf", 0.8393, 0.87, 0.381], ["O", 0.3021, 0.234, 0.5221], ["O", 0.1472, 0.5943, 0.4977], ["Hf", 0.5934, 0.5913, 0.5402], ["O", 0.6851, 0.8748, 0.7842], ["O", 0.9566, 0.0058, 0.5256], ["O", 0.8434, 0.1648, 0.7908], ["O", 0.5263, 0.4626, 0.2898], ["O", 0.8424, 0.3384, 0.5818], ["O", 0.3354, 0.3377, 0.7042], ["O", 0.6988, 0.7859, 0.5226], ["O", 0.3421, 0.7937, 0.7583], ["Hf", 0.3798, 0.837, 0.3467], ["Hf", 0.3553, 0.3886, 0.4515], ["Hf", 0.1495, 0.9084, 0.624], ["O", 0.3904, 0.8162, 0.4323], ["Hf", 0.1117, 0.1888, 0.552], ["O", 0.0524, 0.4379, 0.7125], ["Hf", 0.9736, 0.3205, 0.6404], ["H", 0.8808, 0.6405, 0.2347], ["H", 0.7831, 0.7496, 0.279], ["H", 0.1988, 0.8393, 0.2395], ["H", 0.4637, 0.9064, 0.2313], ["H", 0.1175, 0.7519, 0.8967], ["H", 0.26, 0.9355, 0.8357], ["H", 0.9224, 0.7907, 0.8873], ["H", 0.5049, 0.6943, 0.8512]]}, "structure_after_r2scan": {"lattice_angstrom": [[11.46, 0.0, 0.0], [-5.73, 9.924, 0.0], [0.0, 0.0, 23.355]], "sites_fractional": [["Mo", 0.161, 0.6149, 0.0665], ["Se", 0.827, 0.2813, 0.9962], ["Se", 0.829, 0.2838, 0.1387], ["Mo", 0.3281, 0.9491, 0.0677], ["Se", 0.9938, 0.6151, 0.9958], ["Se", 0.9937, 0.6144, 0.1375], ["Mo", 0.1623, 0.1171, 0.0672], ["Se", 0.8284, 0.7837, 0.9968], ["Se", 0.8295, 0.783, 0.1387], ["Mo", 0.3283, 0.4501, 0.0671], ["Se", 0.9948, 0.116, 0.9962], ["Se", 0.9966, 0.1178, 0.139], ["Mo", 0.4971, 0.7828, 0.0686], ["Se", 0.1615, 0.4491, 0.9954], ["Se", 0.1614, 0.4497, 0.1383], ["Mo", 0.4945, 0.2837, 0.0677], ["Se", 0.1629, 0.9503, 0.9961], ["Se", 0.1615, 0.9506, 0.1384], ["Mo", 0.6617, 0.6158, 0.0677], ["Se", 0.3287, 0.2836, 0.9959], ["Se", 0.3278, 0.2845, 0.1385], ["Mo", 0.8291, 0.9507, 0.0681], ["Se", 0.4961, 0.6172, 0.9964], ["Se", 0.4951, 0.6147, 0.1394], ["Mo", 0.6614, 0.1162, 0.0683], ["Se", 0.3325, 0.783, 0.9975], ["Se", 0.3263, 0.7795, 0.1378], ["Mo", 0.8268, 0.4484, 0.0669], ["Se", 0.4949, 0.1163, 0.9969], ["Se", 0.4936, 0.1168, 0.1391], ["Mo", 0.996, 0.7832, 0.0672], ["Se", 0.6604, 0.4493, 0.996], ["Se", 0.6619, 0.4497, 0.1389], ["Mo", 0.995, 0.283, 0.0672], ["Se", 0.662, 0.9499, 0.9971], ["Se", 0.6627, 0.9503, 0.1399], ["Hf", 0.564, 0.1649, 0.4156], ["Hf", 0.5168, 0.7795, 0.7438], ["O", 0.2634, 0.9345, 0.341], ["Hf", 0.8289, 0.6866, 0.6663], ["O", 0.6168, 0.2811, 0.2733], ["O", 0.1051, 0.779, 0.2486], ["O", 0.9233, 0.2282, 0.4896], ["O", 0.8982, 0.0636, 0.3907], ["Hf", 0.1851, 0.6536, 0.698], ["Hf", 0.2578, 0.5468, 0.5499], ["O", 0.5507, 0.4545, 0.4778], ["Hf", 0.6554, 0.5144, 0.7812], ["O", 0.5304, 0.0385, 0.3496], ["O", 0.3276, 0.6014, 0.7084], ["N", 0.8554, 0.7552, 0.4392], ["Hf", 0.035, 0.3288, 0.7788], ["O", 0.6439, 0.4617, 0.6992], ["Hf", 0.4515, 0.2005, 0.5402], ["O", 0.5252, 0.9345, 0.6868], ["O", 0.2578, 0.0486, 0.6974], ["Hf", 0.9457, 0.8327, 0.5137], ["Hf", 0.0318, 0.2393, 0.4206], ["Hf", 0.0323, 0.8151, 0.7781], ["Hf", 0.8483, 0.0123, 0.7456], ["O", 0.0966, 0.6759, 0.7731], ["O", 0.6254, 0.2539, 0.4973], ["O", 0.0005, 0.1961, 0.7016], ["Hf", 0.216, 0.0436, 0.4023], ["O", 0.2209, 0.3737, 0.277], ["O", 0.8244, 0.6907, 0.756], ["Hf", 0.6968, 0.4566, 0.3146], ["O", 0.1441, 0.3608, 0.599], ["O", 0.9088, 0.5761, 0.3706], ["O", 0.1989, 0.7724, 0.8907], ["O", 0.8535, 0.6347, 0.2756], ["O", 0.7136, 0.3858, 0.8035], ["O", 0.42, 0.1962, 0.364], ["Hf", 0.2302, 0.5123, 0.3276], ["O", 0.9175, 0.8446, 0.6079], ["O", 0.6259, 0.7945, 0.4042], ["Hf", 0.5486, 0.6415, 0.3418], ["O", 0.6597, 0.6495, 0.6239], ["O", 0.895, 0.4887, 0.4766], ["O", 0.0347, 0.786, 0.6881], ["O", 0.2381, 0.9591, 0.7983], ["O", 0.5299, 0.3625, 0.5999], ["O", 0.1741, 0.2726, 0.7839], ["N", 0.2108, 0.2222, 0.4014], ["O", 0.4153, 0.5361, 0.5924], ["Hf", 0.3935, 0.998, 0.735], ["Hf", 0.5536, 0.8451, 0.4803], ["Hf", 0.0482, 0.5578, 0.4194], ["Hf", 0.3453, 0.4768, 0.7837], ["O", 0.7954, 0.2773, 0.6925], ["O", 0.1077, 0.5577, 0.6127], ["O", 0.7382, 0.7943, 0.3019], ["O", 0.6406, 0.0507, 0.4566], ["O", 0.4174, 0.7022, 0.3109], ["O", 0.5251, 0.0576, 0.799], ["Hf", 0.9578, 0.5645, 0.5575], ["O", 0.1327, 0.96, 0.4781], ["O", 0.5456, 0.1926, 0.7078], ["O", 0.4343, 0.609, 0.4926], ["Hf", 0.3344, 0.3123, 0.3153], ["N", 0.6375, 0.9671, 0.56], ["O", 0.3817, 0.066, 0.4601], ["Hf", 0.239, 0.8411, 0.4949], ["Hf", 0.7983, 0.946, 0.5911], ["Hf", 0.6789, 0.3293, 0.6451], ["N", 0.3706, 0.4894, 0.3753], ["N", 0.0787, 0.7732, 0.5553], ["O", 0.3288, 0.0048, 0.5698], ["Hf", 0.169, 0.1626, 0.7098], ["Hf", 0.247, 0.6821, 0.8313], ["Hf", 0.4446, 0.1141, 0.2861], ["O", 0.5419, 0.607, 0.7325], ["O", 0.0095, 0.9863, 0.754], ["O", 0.484, 0.4511, 0.8224], ["N", 0.0684, 0.4082, 0.3805], ["O", 0.8501, 0.5397, 0.6348], ["Hf", 0.7467, 0.1694, 0.5287], ["O", 0.2769, 0.843, 0.6553], ["O", 0.6857, 0.3575, 0.3896], ["Hf", 0.6855, 0.2164, 0.7704], ["O", 0.5773, 0.1541, 0.5962], ["O", 0.1787, 0.665, 0.3401], ["O", 0.7664, 0.9136, 0.6754], ["N", 0.4326, 0.6827, 0.8226], ["O", 0.3149, 0.1686, 0.2624], ["O", 0.1278, 0.7659, 0.4238], ["Hf", 0.0543, 0.7591, 0.3302], ["O", 0.6687, 0.5739, 0.3739], ["O", 0.0314, 0.9177, 0.3548], ["O", 0.1363, 0.1052, 0.6219], ["O", 0.3741, 0.7872, 0.5469], ["O", 0.7914, 0.6075, 0.532], ["O", 0.1895, 0.3804, 0.4925], ["Hf", 0.4704, 0.945, 0.606], ["Hf", 0.4868, 0.4835, 0.6597], ["N", 0.171, 0.4844, 0.8242], ["O", 0.8911, 0.1489, 0.5966], ["Hf", 0.7609, 0.545, 0.4434], ["O", 0.975, 0.7914, 0.8586], ["O", 0.398, 0.92, 0.2569], ["Hf", 0.8367, 0.8742, 0.3803], ["O", 0.3007, 0.2426, 0.5229], ["O", 0.1479, 0.6045, 0.4991], ["Hf", 0.5943, 0.5996, 0.5409], ["O", 0.687, 0.8856, 0.786], ["O", 0.9561, 0.0156, 0.5276], ["O", 0.8407, 0.1753, 0.792], ["O", 0.5241, 0.4665, 0.2907], ["O", 0.8406, 0.3482, 0.583], ["O", 0.3353, 0.347, 0.7051], ["O", 0.6995, 0.7947, 0.5243], ["O", 0.3414, 0.7999, 0.7584], ["Hf", 0.3773, 0.8413, 0.3478], ["Hf", 0.3551, 0.3995, 0.4526], ["Hf", 0.1477, 0.9175, 0.625], ["O", 0.3899, 0.823, 0.4338], ["Hf", 0.1113, 0.199, 0.5527], ["O", 0.053, 0.4481, 0.7133], ["Hf", 0.972, 0.3303, 0.6414], ["H", 0.8857, 0.6472, 0.2365], ["H", 0.7809, 0.7576, 0.2775], ["H", 0.2002, 0.8279, 0.2396], ["H", 0.4526, 0.9004, 0.2317], ["H", 0.1131, 0.7698, 0.8944], ["H", 0.2605, 0.9463, 0.837], ["H", 0.9144, 0.792, 0.8869], ["H", 0.5026, 0.6993, 0.853]]}, "definitions": "The barrier for holes is the channel's valence edge less the insulator's, and that for electrons is the insulator's conduction edge less the channel's. By our own rule, the glass's valence edge passes over one filled level for every 20 anions, which in oxides usually puts it 0.2 to 0.7 eV under the highest, and with nitrogen can put it further. Its conduction edge passes over up to as many empty levels that are spread over fewer than ten atoms.", "run_times": ["r²SCAN and HSE06 on the channel in our DFT code, 2 runs (3 to 12 atoms): 10 to 58 s each on 16 vCPUs (AMD EPYC).", "melt, quench and vibrations of the glass with PET-MAD, 6 runs (99 atoms): 1,754 to 2,446 s each on 4 vCPUs (AMD EPYC).", "r²SCAN relaxation of the glass in our DFT code, 6 runs (99 atoms): 129 to 827 s each on 16 vCPUs (AMD EPYC, Intel Xeon).", "levels of the glass in our DFT code, once with HSE06 and twice with dielectric-dependent PBE0, 6 runs (99 atoms): 423 to 873 s each on 16 vCPUs (AMD EPYC, Intel Xeon).", "melt and quench of the film with PET-MAD, 16 runs (131 atoms): 1,026 to 1,591 s each on 4 vCPUs (AMD EPYC, Intel Xeon).", "relaxation of the sheet on the film with PET-MAD and D3, 16 runs (167 atoms): 233 to 711 s each on 4 vCPUs (AMD EPYC, Intel Xeon).", "r²SCAN+rVV10 relaxation of the stack in our DFT code, 16 runs (167 atoms): 104 to 283 s each on 16 vCPUs (AMD EPYC, Intel Xeon)."]}